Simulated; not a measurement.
{"formula": "C12H8Br2MnN4", "space_group": "Pnnm", "property": "refractive index and optical absorption", "method": {"name": "r²SCAN+rVV10 by independent particles, moved to HSE06's gap, without excitons, local fields, phonons or spin–orbit coupling", "program": "dft", "known_error": "We have no test on magnets, and in our tests on 54 other crystals with direct gaps over 1.2 eV, it missed the refractive index measured below the gap by 3% on average."}, "notes": ["In a magnet one shift for all transitions is crude, and those within an ion's own shell, which colour many such crystals, are missing. Local fields would lower the index and the absorption most for light polarised perpendicular to its chains.", "The onsets share the error of HSE06's gap. We have no test on such magnets, and in our tests on 44 magnetic insulators of 3d metals HSE06 missed the measured gap by 0.7 eV on average.", "The remaining notes are on the crystal's structure and ground state.", "Without a U, the gap in r²SCAN+rVV10 of a compound with moments on an open d shell can be several times too narrow.", "r²SCAN+rVV10 can choose the wrong magnetic order, or give one to a crystal that really has none."], "structure": {"cell": {"a": 7.034, "b": 27.016, "c": 3.757}, "sites": [["Mn", "2a", 0, 0, 0], ["C", "4g", -0.0037, 0.2032, 0], ["C", "4g", 0.0423, 0.1147, 0], ["C", "4g", 0.1221, 0.162, 0], ["C", "4g", 0.3201, 0.1669, 0], ["C", "4g", 0.3371, 0.0783, 0], ["C", "4g", 0.4273, 0.1239, 0], ["N", "4g", 0.1151, 0.7653, 0], ["N", "4g", 0.1474, 0.0737, 0], ["H", "4g", 0.1103, 0.8904, 0], ["H", "4g", 0.3848, 0.2031, 0], ["H", "4g", 0.418, 0.0442, 0], ["H", "4g", 0.4191, 0.8746, 0], ["Br", "4g", 0.2604, 0.4669, 0]], "relaxed_in": "r²SCAN+rVV10", "starting_structure": "a measured one from the Crystallography Open Database"}, "values": {"refractive_index_at_long_wavelengths": 1.78, "electronic_permittivity": 3.15, "refractive_index_at_589_nm": 1.83, "refractive_index_at_589_nm_by_polarisation": {"along a": 1.91, "along b": 1.95, "along c": 1.59}, "birefringence_at_long_wavelengths": 0.319, "birefringence_at_589_nm": 0.361, "abbe_number": 17, "onset_of_direct_absorption_at_1_per_μm_eV": 2.82, "onset_above_band_gap_eV": 0.05, "onset_of_direct_absorption_at_10_per_μm_eV": 4.86, "direct_absorption_at_589_nm_per_μm": 0, "efficiency_of_an_ideal_solar_cell_0.5_μm_thick_by_direct_absorption_percent": 5.5}, "ground_state": {"method": "r²SCAN+rVV10", "program": "dft", "energy_above_hull_meV_per_atom": 280, "magnetic_order": "antiferromagnetic"}, "notes_on_the_results": {"notes": ["Every transition is moved up by 1.11 eV, which makes the least direct gap 2.82 eV, as in HSE06. The band gap in HSE06 is 2.77 eV, and without phonons nothing is absorbed between the two.", "The transition across r²SCAN+rVV10's least direct gap is weak: its Kane energy 2|p|²/m is 0.09 eV, as a mean over polarisations (0.22 along a, 0.05 along b and 0.00 along c). Several states lie at each end, and the Kane energy is summed over those at one end. The first transition at that point whose mean Kane energy is 1 eV or more lies 2.10 eV higher.", "Some polarisation reaches 1 per μm at 2.82 eV, and at 2.96 eV all of them do, a spread of 0.14 eV. By axis, it is first reached at 2.82 eV along a, 2.82 eV along b and 2.96 eV along c.", "Up to 10 eV, the mean ε₂, smoothed by 0.1 eV, has peaks of 5.8 at 5.7 eV, 3.3 at 7.1 eV, 2.3 at 8.6 eV and 2.9 at 9.8 eV.", "Sunlight (AM1.5G) offers 3.4 mA/cm² above the band gap of 2.77 eV, of which a film 500 nm thick on a mirror, with no reflection at its front, absorbs 2.4. With only the radiative loss of a perfect absorber with that gap, a film's efficiency would be 5.5%.", "The remaining notes are on the crystal's structure and ground state.", "Its volume ends 5% smaller than in the measured structure from which it began. The calculation leaves out thermal and zero-point expansion."]}, "run_times": {"this_property": ["HSE06 single point with band energies (108 atoms, 9 k-points, bands at 3 k-points, spin-polarised): 3.0 min on 32 vCPUs (AMD EPYC).", "r²SCAN+rVV10 single point with independent-particle optics (108 atoms, 40 k-points, 329 empty bands, k·p interpolation between the k-points, spin-polarised): 93 min on 32 vCPUs (AMD EPYC).", "r²SCAN+rVV10 single point with independent-particle optics (108 atoms, 40 k-points, 1 k-point for the optics, 169 empty bands, spin-polarised): 7.8 min on 16 vCPUs (AMD EPYC).", "Together these used 53 vCPU-hours."]}}